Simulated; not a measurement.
{"formula": "LiMnTiF6", "space_group": "P321", "property": "band gap and magnetic moments under pressure", "method": {"name": "r²SCAN+U (U = 1.7 eV on Mn and 1.4 eV on Ti), from cells of slightly less and more volume with the shape and atoms relaxed, at 0 K", "program": "dft", "known_error": "In our tests of r²SCAN on nine mostly stiff crystals without moments, the gap's dE/d ln V was on average 1.0 eV from the measured one and its dE/dP 7 meV per GPa, though a soft crystal's error per GPa can be many times that, and those tests say nothing of a magnet's slopes."}, "notes": ["The remaining notes are on the crystal's structure and ground state.", "In our tests on five chlorides and bromides, the gap in r²SCAN with a U was up to 1.5 eV too narrow. We have tested no fluoride, whose gap may be several eV too narrow.", "r²SCAN+U can choose the wrong magnetic order, or give one to a crystal that really has none."], "caution": "Some of these results are doubtful; see the notes after them.", "values": {"gap_slope_with_pressure_meV_per_GPa": -7.1, "gap_slope_with_log_volume_eV": 0.57, "least_direct_gap_slope_with_log_volume_eV": 0.56, "log_moment_slope_with_log_volume": 0.04, "hydrostatic_bulk_modulus_GPa": 81.5}, "structure": {"cell": {"a": 8.721, "c": 4.733}, "sites": [["Li", "1a", 0, 0, 0], ["Li", "2d", "1/3", "2/3", 0.4964], ["Mn", "3e", 0.641, 0, 0], ["Ti", "3f", 0.3099, 0, 0.5], ["F", "6g", 0.1114, 0.5298, 0.7314], ["F", "6g", 0.1114, 0.2223, 0.7654], ["F", "6g", 0.2256, 0.4404, 0.2782]], "relaxed_in": "r²SCAN+U (U = 1.7 eV on Mn and 1.4 eV on Ti)", "starting_structure": "a calculated one from the Materials Project"}, "ground_state": {"method": "r²SCAN+U", "program": "dft", "energy_above_hull_meV_per_atom": 0, "band_gap_eV": 2.08, "magnetic_order": "ferrimagnetic", "kind_of_order_is_decided_in_this_method": false}, "notes_on_the_results": {"notes": ["With 2% less and more volume (steps of 0.02 in ln V), and the shape and atoms relaxed, in the same magnetic order, the pressure changes by +1.71 and −1.55 GPa, which is a bulk modulus of 81.5 GPa. Each 1% of volume changes a by 0.36% and c by 0.27%.", "The r²SCAN+U gap changes by −12 meV when squeezed and by +11 meV when stretched, so dE/d ln V is 0.57 eV and dE/dP is −7.1 meV per GPa.", "The least direct gap changes by −12 meV when squeezed and by +10 meV when stretched, so its dE/d ln V is 0.56 eV and its dE/dP is −6.8 meV per GPa.", "The integral of the spin density's size, which is 0.66 μB per atom, changes by −0.07% when squeezed and by +0.07% when stretched, so d ln m/d ln V is 0.04. The net moment doesn't change.", "A slope of under 1 eV in the volume is within the method's error, so even its sign is unsure.", "The remaining notes are on the crystal's structure and ground state.", "The magnetic order is undecided, since the lowest states are too close to rank with confidence."]}, "run_times": {"this_property": ["r²SCAN+U relaxation in a fixed cell, 5 runs (27 atoms, 180 k-points, spin-polarised): from 29 s (1 step) to 73 s (5 steps) on 16 vCPUs (AMD EPYC), summing to 4.7 min.", "r²SCAN+U single point with band energies, 3 runs (27 atoms, 180 k-points, bands at 18 k-points, spin-polarised): 21 to 28 s each on 16 vCPUs (AMD EPYC), summing to 75 s.", "Together these used 94 vCPU-minutes."]}}